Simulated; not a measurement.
{"formula": "TaMo2B2", "space_group": "P4/mbm", "property": "pair of antisites", "of": {"defect": "Mo and Ta on each other's sites", "charge": 0}, "method": {"name": "r²SCAN supercell, relaxed in a fixed cell", "program": "dft", "known_error": "It wasn't checked against measurement; in our tests larger cells changed it by up to 0.52 eV, and may change it by more where the two atoms aren't neighbours or leave their sites."}, "notes": ["Two nearby atoms of unlike elements, from among B, Mo and Ta, were exchanged in a supercell of 80 atoms that repeats every 10.7 Å, and all atoms were relaxed in the fixed cell.", "The values leave out spin–orbit coupling."], "values": {"energy_to_exchange_two_nearby_atoms_eV": -0.13}, "structure": {"cell": {"a": 6.093, "c": 3.172}, "sites": [["Ta", "2a", 0, 0, 0], ["Mo", "4h", 0.1741, 0.6741, 0.5], ["B", "4g", 0.3894, 0.8894, 0]], "relaxed_in": "r²SCAN", "starting_structure": "a calculated one from the Materials Project"}, "ground_state": {"method": "r²SCAN", "program": "dft", "energy_above_hull_meV_per_atom": 97, "magnetic_order": "none"}, "notes_on_the_results": {"notes": ["The cheapest pair that stays exchanged is Mo–Ta (2.75 Å), whose exchange takes −0.13 eV. Since that is below zero, the crystal is lower with some atoms exchanged than in this order.", "The mean distance to the atoms that were nearest to each site goes from 2.40 to 2.41 Å with Ta on Mo's site (6 B) and from 2.66 to 2.65 Å with Mo on Ta's site (1 Ta, 7 Mo and 4 B, which end at 2.43 to 2.78 Å).", "A learned potential (PET-OMat) gave DFT its first guesses, and found no other low minimum by pushing the atoms around this pair, leaving aside any in which it goes back. Also relaxed: B–Mo (4.65 Å), 7.14 eV higher; B–Mo (4.62 Å), 7.34 eV higher; B–Mo (4.08 Å) from its first guess, 7.55 eV higher; B–Mo (4.08 Å) from a pushed guess, 7.68 eV higher; B–Ta (4.02 Å), 8.29 eV higher; B–Ta (3.78 Å), 8.70 eV higher. Part of that comparison is only on the relaxation's coarser k-points. B–Mo (2.38 Å), B–Ta (2.47 Å) and B–Mo (2.44 Å) don't count, since on relaxing one of the two atoms goes back to its own site."]}, "run_times": {"this_property": ["The learned potential PET-OMat, relaxations of a supercell with an antisite pair, 2 runs (80 atoms): 58 s (5 defect positions) and 61 s (4 defect positions) on 16 vCPUs (AMD EPYC).", "r²SCAN relaxation in a fixed cell, 13 runs (80 atoms, 3×3×3 k-mesh): from 54 s (7 steps) to 6.4 min (14 steps) on 16 vCPUs, summing to 36 min.", "r²SCAN single point, 24 runs (80 atoms): from 92 s (3×3×3 k-mesh, spin-polarised) to 8.1 min (192 k-points) on 16 vCPUs (Intel Xeon), summing to 78 min.", "r²SCAN single point, 2 runs (10 atoms): 8 s (216 k-points) and 24 s (1,536 k-points) on 4 vCPUs (Intel Xeon).", "Together these used 31 vCPU-hours.", "Its runs, timed or not, include those on the perfect crystal."]}}